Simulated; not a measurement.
{"formula": "La4N2Se2S", "space_group": "C2/m", "property": "infrared spectrum", "method": {"name": "r²SCAN, from the harmonic vibrations at Γ and the Born charges", "program": "dft", "known_error": "In our tests of r²SCAN on 200 measured infrared and Raman lines of 41 crystals, half of the frequencies were within 1.6% and nine in ten within 7%, soft ones worst, but no intensity was compared with a measurement."}, "notes": ["By symmetry, the optical modes are 8Ag + 4Bg, seen in Raman spectra alone; and 4Au + 8Bu, seen in infrared spectra alone.", "Only a few kinds of bond are examined in naming a mode's motion, so it may also stretch others.", "The lines are at their harmonic, transverse frequencies. Stability away from Γ wasn't calculated. Intensities are areas, averaged over directions and for a mole of the formula as it's written. A relative one has the largest as 100, and is null where symmetry forbids the line. Brackets give the direction of the field that is absorbed. Only the main shares of the kinetic energy are given.", "The remaining notes are on the crystal's structure and ground state.", "The gap in r²SCAN is typically 20 to 30% too narrow, by our tests."], "values": {"infrared_active_lines": 12, "strongest_line_cm-1": 498, "its_intensity_km_per_mol": 3036, "total_intensity_km_per_mol": 9365, "highest_polar_longitudinal_frequency_cm-1": 599, "lines": [{"frequency_cm-1": 75, "symmetry": "Au (∥ b)", "relative_intensity": 5, "raman_active": false, "kinetic_energy": "La 62%, Se 37%"}, {"frequency_cm-1": 76, "symmetry": "Bu (⊥ b)", "relative_intensity": 3, "raman_active": false, "kinetic_energy": "La 53%, Se 41%"}, {"frequency_cm-1": 76, "symmetry": "Bg", "relative_intensity": null, "raman_active": true, "kinetic_energy": "Se 72%, La 28%"}, {"frequency_cm-1": 86, "symmetry": "Bg", "relative_intensity": null, "raman_active": true, "kinetic_energy": "La 73%, Se 27%"}, {"frequency_cm-1": 88, "symmetry": "Ag", "relative_intensity": null, "raman_active": true, "kinetic_energy": "La 87%"}, {"frequency_cm-1": 96, "symmetry": "Au (∥ b)", "relative_intensity": 5, "raman_active": false, "kinetic_energy": "La 55%, Se 43%"}, {"frequency_cm-1": 98, "symmetry": "Bu (⊥ b)", "relative_intensity": 8, "raman_active": false, "kinetic_energy": "La 56%, Se 42%"}, {"frequency_cm-1": 101, "symmetry": "Ag", "relative_intensity": null, "raman_active": true, "kinetic_energy": "La 60%, Se 38%"}, {"frequency_cm-1": 108, "symmetry": "Bg", "relative_intensity": null, "raman_active": true, "kinetic_energy": "La 99%"}, {"frequency_cm-1": 109, "symmetry": "Ag", "relative_intensity": null, "raman_active": true, "kinetic_energy": "Se 60%, La 39%"}, {"frequency_cm-1": 113, "symmetry": "Bu (⊥ b)", "relative_intensity": 15, "raman_active": false, "kinetic_energy": "Se 71%, La 28%"}, {"frequency_cm-1": 131, "symmetry": "Ag", "relative_intensity": null, "raman_active": true, "kinetic_energy": "Se 86%"}, {"frequency_cm-1": 155, "symmetry": "Ag", "relative_intensity": null, "raman_active": true, "kinetic_energy": "La 98%"}, {"frequency_cm-1": 173, "symmetry": "Bu (⊥ b)", "relative_intensity": 15, "raman_active": false, "kinetic_energy": "S 76%, La 20%"}, {"frequency_cm-1": 188, "symmetry": "Bu (⊥ b)", "relative_intensity": 2, "raman_active": false, "kinetic_energy": "La 87%"}, {"frequency_cm-1": 193, "symmetry": "Ag", "relative_intensity": null, "raman_active": true, "kinetic_energy": "La 96%"}, {"frequency_cm-1": 238, "symmetry": "Au (∥ b)", "relative_intensity": 22, "raman_active": false, "kinetic_energy": "S 91%"}, {"frequency_cm-1": 248, "symmetry": "Bu (⊥ b)", "relative_intensity": 21, "raman_active": false, "kinetic_energy": "S 88%"}, {"frequency_cm-1": 322, "symmetry": "Au (∥ b)", "relative_intensity": 65, "raman_active": false, "kinetic_energy": "N 94%", "motion": "stretches La–N"}, {"frequency_cm-1": 353, "symmetry": "Ag", "relative_intensity": null, "raman_active": true, "kinetic_energy": "N 97%", "motion": "stretches La–N"}, {"frequency_cm-1": 369, "symmetry": "Bg", "relative_intensity": null, "raman_active": true, "kinetic_energy": "N 100%", "motion": "stretches La–N"}, {"frequency_cm-1": 413, "symmetry": "Bu (⊥ b)", "relative_intensity": 48, "raman_active": false, "kinetic_energy": "N 87%", "motion": "stretches La–N"}, {"frequency_cm-1": 498, "symmetry": "Bu (⊥ b)", "relative_intensity": 100, "raman_active": false, "kinetic_energy": "N 94%", "motion": "stretches La–N"}, {"frequency_cm-1": 565, "symmetry": "Ag", "relative_intensity": null, "raman_active": true, "kinetic_energy": "N 96%", "motion": "stretches La–N"}]}, "structure": {"cell": {"a": 15.572, "b": 4.08, "c": 7.435, "beta": 109.98}, "sites": [["La", "4i", 0.2131, 0, 0.1705], ["La", "4i", 0.4632, 0, 0.2432], ["N", "4i", 0.3277, 0, 0.0183], ["Se", "4i", 0.1275, 0, 0.5377], ["S", "2a", 0, 0, 0]], "relaxed_in": "r²SCAN", "starting_structure": "a calculated one from the Alexandria database"}, "ground_state": {"method": "r²SCAN", "program": "dft", "energy_above_hull_meV_per_atom": 21, "magnetic_order": "none"}, "notes_on_the_results": {"notes": ["The Born charges, as means over directions and each element's atoms, are 4.02 for La, −3.92 for N, −2.73 for Se and −2.77 for S. A line's dipole needn't follow from the mean Born charges, since their principal values run from −4.99 to −2.94 for N and from −3.44 to −2.00 for S."]}, "run_times": {"this_property": ["r²SCAN DFPT Γ-point phonons, permittivity and Born charges with their ground state (9 atoms, 120 k-points, further k-points of its own for the field's response): 46 s on 16 vCPUs (AMD EPYC)."]}}